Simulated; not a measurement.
{"formula": "TiNb5C6", "space_group": "C2/m", "property": "optical response and colour of a metal", "method": {"name": "r²SCAN", "program": "dft", "known_error": "In our tests on 21 metals, its reflectance near 633 nm missed the measured one by 4 percentage points in the median, but by 19 to 28 in copper, TiN and AuAl₂, and in an earlier test by 38 in VN."}, "notes": ["The spectrum is that of independent particles, without local fields or spin–orbit coupling. The free electrons' damping isn't calculated, but taken as 0.1 eV. The transitions between bands are smeared by 0.1 eV, and their lifetimes, which would smooth peaks and dips, are left out.", "A reflectance is a flat surface's at normal incidence, and the colour is that of its mirror reflection in daylight. They and ε are means over polarisations. The film is free-standing and has that mean ε, and the sunlight is AM1.5G. The sphere is far smaller than the wavelength, and a value for a range is a mean over photon energy. The dip is the lowest clear local minimum from 390 to 750 nm, and its place is only rough.", "The lowest plasmon is taken as the first energy at which ε₁ rises through zero with an ε₂ under 2, or under 5 if that zero is sharp. The strongest peak of energy loss can lie far higher. Over 8 eV ε₁ often grazes zero, so the plasmon can be many eV wide, and another zero could have counted. Its energy hasn't been tested against measurement."], "structure": {"cell": {"a": 5.459, "b": 9.459, "c": 5.459, "beta": 109.46}, "sites": [["Ti", "2a", 0, 0, 0], ["Nb", "2d", 0, 0.5, 0.5], ["Nb", "4g", 0, 0.3334, 0], ["Nb", "4h", 0, 0.1652, 0.5], ["C", "4i", 0.2468, 0, 0.7533], ["C", "8j", 0.2473, 0.1646, 0.2481]], "relaxed_in": "r²SCAN", "starting_structure": "a calculated one from the Alexandria database"}, "values": {"unscreened_plasma_energy_of_free_electrons_eV": 6.32, "least_unscreened_plasma_energy_over_polarisations_eV": 5.99, "polarisation_of_plasmon_and_onset": "none, as they are those of the mean ε", "lowest_plasmon_eV": 23.53, "interband_onset_eV": null, "reflectance_percent": {"450 nm": 35, "550 nm": 37, "633 nm": 40, "650 nm": 41}, "permittivity_at_633_nm": {"ε1": 0.66, "ε2": 9.8}, "dip_in_reflectance": {"wavelength_nm": 500, "reflectance_percent": 34}, "interband_ε2": {"0.5 eV": 36, "0.75 eV": 21, "1 eV": 9.7, "1.25 eV": 8.1, "1.5 eV": 7.9, "2 eV": 9.4, "3 eV": 9.8, "5 eV": 12}, "colour_CIELAB": {"L*": 67, "a*": 4, "b*": 3, "C*": 5}, "sunlight_absorbed_by_an_opaque_piece_percent": 41, "daylight_through_a_10_nm_film_percent": 42, "width_of_hyperbolic_range_eV": 0.0, "absorption_of_a_small_sphere_in_water_um2_per_um3": {"400 to 700 nm": 16, "700 to 1350 nm": 8.8}, "mean_interband_ε2_from_800_to_2500_nm": 14}, "ground_state": {"method": "r²SCAN", "program": "dft", "energy_above_hull_meV_per_atom": 0, "magnetic_order": "none"}, "notes_on_the_results": {"notes": ["The free electrons' plasma energy is 6.32 eV (6.5 at 51° from c, 6.5 along b and 6.0 at 32° from a). The mean ε₁ first rises through zero at 1.90 eV, but with an ε₂ of 9.6 that is too damped to count as a plasmon. The lowest zero that is sharp, or has little loss, is the plasmon at 23.53 eV.", "Up to 8 eV, the mean ε₂ of the transitions between bands has a local peak of 19 at 3.6 eV. It is already over 1 at 0.3 eV, the lowest energy that is looked at, so no onset is given. A clear window, in which it stays under 1 just above the plasmon, is looked for only where the plasmon lies under 5 eV.", "Between 0.5 and 5 eV, a small sphere of it in water absorbs with its most prominent peak at 1.73 eV, where its cross-section for each volume is 20 μm² per μm³ and ε is −2.5 + 9.1i for the polarisation that absorbs most. By 5 eV that cross-section has risen further, to 41. The sphere's plasmon needs ε₁ near −3.5 and a small ε₂.", "From 7.51 eV to 7.62 eV, ε₁ is negative for one polarisation and positive for another, and that is the widest of several such stretches. But to count as hyperbolic it has to be larger in size than ε₂ in both, and no such range is 0.05 eV wide. Within that stretch it comes nearest at 7.55 eV, where ε is −0.21 + 7.8i at 50° from a and 0.21 + 8.0i at 31° from c."]}, "run_times": {"this_property": ["r²SCAN single point with independent-particle optics (12 atoms, 8×8×8 k-mesh, 74 empty bands): 16 min on 16 vCPUs (AMD EPYC)."]}}